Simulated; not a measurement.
{"formula": "C13H12ClCuN9S", "space_group": "Cmc2_1", "property": "magnetic ground state among collinear orders", "method": {"name": "r²SCAN+rVV10", "program": "dft", "known_error": "On insulators without a U in our tests, it told rightly whether a magnet has a net moment or is an antiferromagnet in 124 of 135, missed measured ordered moments by 0.4 μB on average, and gave an order to 9 of 22 that really have none. Its competing phases and elements may have used any of our builds. Put on one zero, their energies agreed within 0.13 meV per atom in nine of ten, but about one magnetic run in fifty ended in another state."}, "notes": ["The moments are spins alone, and a site's is that within a sphere whose radius is about 0.4 of its atom's shortest bond.", "A label such as N2 counts that element's sites, in the structure's order.", "This is the lowest state found from ten collinear starts.", "Without a U, the gap in r²SCAN+rVV10 of a compound with moments on an open d shell can be several times too narrow."], "caution": "Some of these results are doubtful; see the notes after them.", "structure": {"cell": {"a": 12.88, "b": 9.09, "c": 12.76}, "sites": [["Cu", "4a", 0, 0.1036, -0.0027], ["C", "4a", 0, 0.1588, 0.3088], ["C", "8b", 0.1359, 0.0947, 0.6541], ["C", "8b", 0.1414, 0.3374, 0.8699], ["C", "8b", 0.2096, 0.1792, 0.9759], ["C", "8b", 0.2083, 0.0652, 0.0525], ["C", "8b", 0.2411, 0.1045, 0.6691], ["C", "8b", 0.2471, 0.3541, 0.8645], ["N", "4a", 0, 0.0581, 0.367], ["N", "8b", 0.1161, 0.0116, 0.0809], ["N", "8b", 0.1186, 0.2275, 0.9397], ["N", "8b", 0.2111, 0.2473, 0.4319], ["N", "8b", 0.2145, 0.5023, 0.6044], ["H", "8b", 0.0759, 0.1585, 0.6906], ["H", "8b", 0.0827, 0.4008, 0.8301], ["H", "8b", 0.1341, 0.2642, 0.4482], ["H", "8b", 0.1365, 0.481, 0.5934], ["H", "8b", 0.2043, 0.0718, 0.3205], ["H", "8b", 0.2118, 0.3266, 0.2185], ["S", "4a", 0, 0.2989, 0.2291], ["Cl", "4a", 0, 0.3841, 0.5353]], "relaxed_in": "r²SCAN+rVV10", "starting_structure": "a measured one from the Crystallography Open Database"}, "values": {"magnetic_order": "ferromagnetic", "kind_of_order_is_decided_in_this_method": false, "net_moment_μB_per_formula_unit": 1.0, "magnetisation_T": 0.031, "site_moments_μB": {"Cu": 0.69, "N2": 0.05, "N3": 0.05}}, "ground_state": {"method": "r²SCAN+rVV10", "program": "dft", "energy_above_hull_meV_per_atom": 192}, "notes_on_the_results": {"notes": ["The lowest orders that were compared lie within 1 meV per magnetic atom of each other, so in this method the crystal would order only below about 10 K, if at all, unless other pairs of spins couple more strongly.", "The magnetic order is undecided, since the lowest states are too close to rank with confidence. One of them has opposed spins and no net moment, and the values are for another."]}}